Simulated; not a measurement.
{"formula": "Ba2CoF6", "space_group": "I4/mmm", "property": "band gap and magnetic moments under pressure", "method": {"name": "r²SCAN+U (U = 2.3 eV on Co), from cells of slightly less and more volume with the shape and atoms relaxed, at 0 K", "program": "dft", "known_error": "In our tests of r²SCAN on nine mostly stiff crystals without moments, the gap's dE/d ln V was on average 1.0 eV from the measured one and its dE/dP 7 meV per GPa, though a soft crystal's error per GPa can be many times that, and those tests say nothing of a magnet's slopes."}, "notes": ["The remaining notes are on the crystal's structure and ground state.", "In our tests on five chlorides and bromides, the gap in r²SCAN with a U was up to 1.5 eV too narrow. We have tested no fluoride, whose gap may be several eV too narrow.", "r²SCAN+U can choose the wrong magnetic order, or give one to a crystal that really has none."], "structure": {"cell": {"a": 4.117, "c": 16.07}, "sites": [["Ba", "4e", 0, 0, 0.3491], ["Co", "2a", 0, 0, 0], ["F", "4c", 0, 0.5, 0], ["F", "4d", 0, 0.5, 0.25], ["F", "4e", 0, 0, 0.1221]], "relaxed_in": "r²SCAN+U (U = 2.3 eV on Co)", "starting_structure": "a calculated one from the Materials Project"}, "values": {"gap_slope_with_pressure_meV_per_GPa": -17.0, "gap_slope_with_log_volume_eV": 1.11, "least_direct_gap_slope_with_log_volume_eV": 1.11, "log_moment_slope_with_log_volume": 0.02, "hydrostatic_bulk_modulus_GPa": 65.3}, "ground_state": {"method": "r²SCAN+U", "program": "dft", "energy_above_hull_meV_per_atom": 7, "band_gap_eV": 3.83, "magnetic_order": "antiferromagnetic"}, "notes_on_the_results": {"notes": ["With 2% less and more volume (steps of 0.02 in ln V), and the shape and atoms relaxed, in the same magnetic order, the pressure changes by +1.36 and −1.25 GPa, which is a bulk modulus of 65.3 GPa. Each 1% of volume changes a by 0.23% and c by 0.54%.", "The r²SCAN+U gap changes by −22 meV when squeezed and by +22 meV when stretched, so dE/d ln V is 1.11 eV and dE/dP is −17.0 meV per GPa.", "The least direct gap changes by −22 meV when squeezed and by +22 meV when stretched, so its dE/d ln V is 1.11 eV and its dE/dP is −17.0 meV per GPa.", "The integral of the spin density's size, which is 0.33 μB per atom, changes by −0.04% when squeezed and by +0.04% when stretched, so d ln m/d ln V is 0.02.", "The remaining notes are on the crystal's structure and ground state.", "Another structure of this formula, one built by analogy with a form of Ba₂CuF₆, in space group Cmce, lies 5 meV per atom below the crystal."]}, "run_times": {"this_property": ["r²SCAN+U relaxation in a fixed cell, 9 runs (18 atoms, 160 k-points, spin-polarised): from 24 s (1 step) to 63 s (4 steps) on 16 vCPUs, summing to 6.2 min.", "r²SCAN+U single point with band energies, 3 runs (18 atoms, 160 k-points, spin-polarised): from 26 s to 33 s (both of those: bands at 60 k-points) on 16 vCPUs (AMD EPYC), summing to 91 s.", "Together these used 2.1 vCPU-hours."]}}